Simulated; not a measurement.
{"formula": "Y3Co6Ga2", "space_group": "Im-3m", "property": "magnetocrystalline anisotropy and orbital moments", "method": {"name": "r²SCAN with spin–orbit coupling, by second variation with a local stand-in for r²SCAN's exchange–correlation kernel in the spins' response", "program": "dft", "known_error": "We haven't tested its orbital moments against measurements."}, "notes": ["Orbital moments are means over a site's atoms, within atomic spheres, in second variation, and positive where parallel to the atom's spin.", "The finest k-mesh has 125 points, with 192 empty bands and a smearing of 0.1 eV.", "The remaining notes are on the crystal's structure and ground state.", "r²SCAN puts the magnetic metals Cr, Fe and Co too low in energy beside many of their compounds, so one that has been made can seem unstable, most of all where that element is among its competing phases.", "r²SCAN can give a metal moments that are too large, or that the real one lacks, and can choose the wrong order."], "values": {"anisotropy_constant_MJ_per_m3": null, "spin_magnetisation_T": 0.5, "orbital_moments_μB": {"spins along a": {"Y": -0.006, "Co": 0.071}}}, "structure": {"cell": {"a": 8.897}, "sites": [["Y", "12e", 0.2855, 0, 0], ["Co", "24h", 0, 0.3379, 0.3379], ["Ga", "8c", 0.25, 0.25, 0.25]], "relaxed_in": "r²SCAN", "starting_structure": "a guess, made by putting other elements into another crystal's structure, and relaxing or resizing it with learned potentials"}, "ground_state": {"method": "r²SCAN", "program": "dft", "energy_above_hull_meV_per_atom": 75, "magnetic_order": "ferromagnetic"}, "notes_on_the_results": {"notes": ["Spin–orbit coupling is added to the collinear state by second variation. In r²SCAN the spin moments within atomic spheres are Y −0.12, Co 1.51, Ga −0.04 μB.", "The crystal and its order are cubic, so to second order in the coupling no direction is favoured. The fourth-order constant that is left isn't calculated. In a metal it is usually some hundredths of a MJ/m³, but can be much more where an atom has a large orbital moment."]}, "run_times": {"this_property": ["r²SCAN single point with force-theorem magnetic anisotropy (22 atoms, 5×5×5 k-mesh, spin-polarised): 78 s on 16 vCPUs (Intel Xeon)."]}}